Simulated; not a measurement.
{"formula": "MnFe", "space_group": "Pmmn", "property": "optical response and colour of a metal", "method": {"name": "r²SCAN", "program": "dft", "known_error": "In our tests on 21 metals, its reflectance near 633 nm missed the measured one by 4 percentage points in the median, but by 19 to 28 in copper, TiN and AuAl₂, and in an earlier test by 38 in VN."}, "notes": ["The spectrum is that of independent particles, without local fields or spin–orbit coupling. The free electrons' damping isn't calculated, but taken as 0.1 eV. The transitions between bands are smeared by 0.1 eV, and their lifetimes, which would smooth peaks and dips, are left out.", "A reflectance is a flat surface's at normal incidence, and the colour is that of its mirror reflection in daylight. They and ε are means over polarisations. The film is free-standing and has that mean ε, and the sunlight is AM1.5G. The sphere is far smaller than the wavelength, and a value for a range is a mean over photon energy.", "These are the figures of the magnetic order that is given, and can change much with that order. The plasma energy and colour can be far off if the moments are false.", "The lowest plasmon is taken as the first energy at which ε₁ rises through zero with an ε₂ under 2, or under 5 if that zero is sharp. The strongest peak of energy loss can lie far higher. Over 8 eV ε₁ often grazes zero, so the plasmon can be many eV wide, and another zero could have counted. Its energy hasn't been tested against measurement.", "The remaining notes are on the crystal's structure and ground state.", "r²SCAN puts the magnetic metals Cr, Fe and Co too low in energy beside many of their compounds, so one that has been made can seem unstable, most of all where that element is among its competing phases.", "r²SCAN can give a metal moments that are too large, or that the real one lacks, and can choose the wrong order.", "r²SCAN's large moments on Mn made several metals' volumes over 5% too large in our tests."], "caution": "The crystal's structure or ground state is in some doubt; see the notes after the results.", "structure": {"origin_choice": 2, "cell": {"a": 3.023, "b": 3.972, "c": 4.188}, "sites": [["Mn", "2a", 0.25, 0.25, 0.02], ["Fe", "2b", 0.25, 0.75, 0.4942]], "relaxed_in": "r²SCAN", "starting_structure": "a calculated one from the Alexandria database"}, "values": {"unscreened_plasma_energy_of_free_electrons_eV": 3.7, "least_unscreened_plasma_energy_over_polarisations_eV": 1.74, "polarisation_of_plasmon_and_onset": "along a", "lowest_plasmon_eV": 15.17, "interband_onset_eV": null, "reflectance_percent": {"450 nm": 55, "550 nm": 55, "633 nm": 59, "650 nm": 60}, "permittivity_at_633_nm": {"ε1": -0.71, "ε2": 26}, "interband_ε2": {"0.5 eV": 12, "0.75 eV": 22, "1 eV": 34, "1.25 eV": 33, "1.5 eV": 42, "2 eV": 24, "3 eV": 20, "5 eV": 8.9}, "plasmonic_quality_−ε1/ε2_at_633_nm": 0.03, "colour_CIELAB": {"L*": 79, "a*": 2, "b*": 0, "C*": 2}, "sunlight_absorbed_by_an_opaque_piece_percent": 42, "daylight_through_a_10_nm_film_percent": 18, "width_of_hyperbolic_range_eV": 0.18, "absorption_of_a_small_sphere_in_water_um2_per_um3": {"400 to 700 nm": 11, "700 to 1350 nm": 3.1}, "mean_interband_ε2_from_800_to_2500_nm": 30}, "ground_state": {"method": "r²SCAN", "program": "dft", "energy_above_hull_meV_per_atom": 48, "magnetic_order": "antiferromagnetic"}, "notes_on_the_results": {"notes": ["The free electrons' plasma energy is 3.70 eV (4.8 along a, 3.9 along b and 1.7 along c). The plasmon is given for light polarised along a, where the crystal conducts best. That polarisation's ε₁ first rises through zero at 0.71 eV, but with an ε₂ of 28 that is too damped to count as a plasmon. The lowest zero that is sharp, or has little loss, is the plasmon at 15.17 eV. By axis, the lowest plasmons are: none under 8 eV (a zero at 0.71 eV is too damped) along a, none under 8 eV (a zero at 0.56 eV is too damped) along b and 7.67 eV (a zero at 0.27 eV is too damped) along c.", "Up to 8 eV, the mean ε₂ of the transitions between bands has a local peak of 42 at 1.5 eV. For light polarised along a, the ε₂ of the transitions between bands is already over 1 at 0.3 eV, the lowest energy that is looked at, so no onset is given. A clear window, in which it stays under 1 just above the plasmon, is looked for only where the plasmon lies under 5 eV.", "At 633 nm, by axis, ε is −4.3 + 24i along a, −6.5 + 25i along b and 8.7 + 27i along c. Depending on the polarisation, it reflects 60% along a, 62% along b and 55% along c, a contrast of 7 points.", "The absorption of a small sphere of it in water has no strong, clear peak between 0.5 and 5 eV, but rises to 59 μm² per μm³ by 5 eV. The sphere's plasmon needs ε₁ near −3.5 and a small ε₂.", "From 0.35 eV to 0.53 eV the crystal is hyperbolic: ε₁ is negative for one polarisation and positive for another, and in both larger in size than ε₂. The loss matters least at 0.39 eV, where ε is −95 + 47i along a, −53 + 36i along b and 19 + 9.8i along c. Its lower end is set by the positive ε₁, and just beyond it ε is 12 + 14i along c. Its upper end is set by the negative ε₁, and just beyond it ε is −30 + 30i along a.", "The remaining notes are on the crystal's structure and ground state.", "The crystal's relaxation moved far from the starting structure."]}, "run_times": {"this_property": ["r²SCAN single point with independent-particle optics (8 atoms, 2,250 k-points, 137 bands, k·p interpolation between the k-points, spin-polarised): 2.7 min on 16 vCPUs (AMD EPYC)."]}}